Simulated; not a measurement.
{"formula": "C11H15NO", "space_group": "P-1", "property": "electric field gradients and quadrupole couplings", "method": {"name": "r²SCAN+rVV10", "program": "dft", "known_error": "In our tests on 74 crystals, 83 quadrupole couplings of various elements lay typically 10% from the measured ones, and within 25% four times in five, though small ones can be far off."}, "notes": ["The gradients are for atoms at rest. Vzz is the tensor's principal value of largest size. A coupling is the size of eQVzz/h, for the isotope's tabulated quadrupole moment Q (Stone, IAEA, INDC(NDS)-0833, 2021). A site's number counts its element's sites in the structure's order.", "Our tests had no ²H, and no ¹⁴N in a molecule. Where water or a CH₃, NH₃ or NH₄ group turns, a measured coupling is an average, and can be far smaller.", "The remaining notes are on the crystal's structure and ground state.", "In a crystal of molecules, the gap in r²SCAN+rVV10 was typically 35 to 45% narrower than by G₀W₀ in our tests."], "structure": {"cell": {"a": 4.864, "b": 9.695, "c": 10.447, "alpha": 82.12, "beta": 83.92, "gamma": 77.49}, "sites": [["C", "2i", 0.0063, 0.2022, 0.3012], ["C", "2i", 0.0355, 0.8138, 0.9329], ["C", "2i", 0.0734, 0.1717, 0.5331], ["C", "2i", 0.1435, 0.2221, 0.1638], ["C", "2i", 0.1881, 0.3751, 0.1322], ["C", "2i", 0.2518, 0.2241, 0.6172], ["C", "2i", 0.2867, 0.3647, 0.5972], ["C", "2i", 0.382, 0.1327, 0.7181], ["C", "2i", 0.4256, 0.6783, 0.2216], ["C", "2i", 0.4451, 0.4138, 0.6776], ["C", "2i", 0.4568, 0.819, 0.2018], ["H", "2i", 0.0116, 0.5488, 0.8545], ["H", "2i", 0.0731, 0.9218, 0.9089], ["H", "2i", 0.0701, 0.1954, 0.9697], ["H", "2i", 0.0717, 0.0598, 0.5661], ["H", "2i", 0.1454, 0.7697, 0.4585], ["H", "2i", 0.1906, 0.436, 0.5175], ["H", "2i", 0.2407, 0.7408, 0.933], ["H", "2i", 0.2718, 0.3932, 0.0314], ["H", "2i", 0.3375, 0.3951, 0.1946], ["H", "2i", 0.2984, 0.6409, 0.16], ["H", "2i", 0.3521, 0.1512, 0.1607], ["H", "2i", 0.3855, 0.1879, 0.3747], ["H", "2i", 0.3559, 0.0231, 0.733], ["H", "2i", 0.3551, 0.8912, 0.1238], ["H", "2i", 0.4657, 0.5242, 0.6613], ["O", "2i", 0.2492, 0.7983, 0.678], ["N", "2i", 0.1761, 0.1891, 0.397]], "relaxed_in": "r²SCAN+rVV10", "starting_structure": "a measured one from the Crystallography Open Database"}, "values": {"sites": {"C1": {"Vzz_1e21_V_per_m2": 3.73, "asymmetry": 0.48}, "C2": {"Vzz_1e21_V_per_m2": 0.64, "asymmetry": 0.33}, "C3": {"Vzz_1e21_V_per_m2": 2.94, "asymmetry": 0.41}, "C4": {"Vzz_1e21_V_per_m2": -0.62, "asymmetry": 0.75}, "C5": {"Vzz_1e21_V_per_m2": 0.89, "asymmetry": 0.2}, "C6": {"Vzz_1e21_V_per_m2": 2.79, "asymmetry": 0.4}, "C7": {"Vzz_1e21_V_per_m2": 2.83, "asymmetry": 0.18}, "C8": {"Vzz_1e21_V_per_m2": 2.92, "asymmetry": 0.12}, "C9": {"Vzz_1e21_V_per_m2": 2.92, "asymmetry": 0.12}, "C10": {"Vzz_1e21_V_per_m2": 3.07, "asymmetry": 0.08}, "C11": {"Vzz_1e21_V_per_m2": 2.9, "asymmetry": 0.2}, "H1": {"Vzz_1e21_V_per_m2": 2.76, "asymmetry": 0.03, "isotope": "2H", "quadrupole_coupling_size_MHz": 0.191, "highest_NQR_line_MHz": 0.145}, "H2": {"Vzz_1e21_V_per_m2": 2.81, "asymmetry": 0.03, "isotope": "2H", "quadrupole_coupling_size_MHz": 0.194, "highest_NQR_line_MHz": 0.147}, "H3": {"Vzz_1e21_V_per_m2": 2.77, "asymmetry": 0.02, "isotope": "2H", "quadrupole_coupling_size_MHz": 0.191, "highest_NQR_line_MHz": 0.145}, "H4": {"Vzz_1e21_V_per_m2": 2.66, "asymmetry": 0.07, "isotope": "2H", "quadrupole_coupling_size_MHz": 0.184, "highest_NQR_line_MHz": 0.141}, "H5": {"Vzz_1e21_V_per_m2": 2.66, "asymmetry": 0.05, "isotope": "2H", "quadrupole_coupling_size_MHz": 0.184, "highest_NQR_line_MHz": 0.14}, "H6": {"Vzz_1e21_V_per_m2": 2.89, "asymmetry": 0.05, "isotope": "2H", "quadrupole_coupling_size_MHz": 0.2, "highest_NQR_line_MHz": 0.153}, "H7": {"Vzz_1e21_V_per_m2": 2.81, "asymmetry": 0.03, "isotope": "2H", "quadrupole_coupling_size_MHz": 0.195, "highest_NQR_line_MHz": 0.147}, "H8": {"Vzz_1e21_V_per_m2": 2.78, "asymmetry": 0.02, "isotope": "2H", "quadrupole_coupling_size_MHz": 0.192, "highest_NQR_line_MHz": 0.145}, "H9": {"Vzz_1e21_V_per_m2": 2.82, "asymmetry": 0.03, "isotope": "2H", "quadrupole_coupling_size_MHz": 0.195, "highest_NQR_line_MHz": 0.148}, "H10": {"Vzz_1e21_V_per_m2": 2.9, "asymmetry": 0.06, "isotope": "2H", "quadrupole_coupling_size_MHz": 0.2, "highest_NQR_line_MHz": 0.154}, "H11": {"Vzz_1e21_V_per_m2": 2.7, "asymmetry": 0.02, "isotope": "2H", "quadrupole_coupling_size_MHz": 0.187, "highest_NQR_line_MHz": 0.141}, "H12": {"Vzz_1e21_V_per_m2": 3.11, "asymmetry": 0.2, "isotope": "2H", "quadrupole_coupling_size_MHz": 0.215, "highest_NQR_line_MHz": 0.172}, "H13": {"Vzz_1e21_V_per_m2": 2.8, "asymmetry": 0.07, "isotope": "2H", "quadrupole_coupling_size_MHz": 0.193, "highest_NQR_line_MHz": 0.148}, "H14": {"Vzz_1e21_V_per_m2": 2.89, "asymmetry": 0.06, "isotope": "2H", "quadrupole_coupling_size_MHz": 0.199, "highest_NQR_line_MHz": 0.153}, "H15": {"Vzz_1e21_V_per_m2": 2.82, "asymmetry": 0.06, "isotope": "2H", "quadrupole_coupling_size_MHz": 0.195, "highest_NQR_line_MHz": 0.149}, "O": {"Vzz_1e21_V_per_m2": -14.5, "asymmetry": 0.38, "isotope": "17O", "quadrupole_coupling_size_MHz": 9.0, "highest_NQR_line_MHz": 2.63}, "N": {"Vzz_1e21_V_per_m2": -7.22, "asymmetry": 0.39, "Vzz_axis": "at 90° to the line to its nearest atom, an H", "isotope": "14N", "quadrupole_coupling_size_MHz": 3.57, "highest_NQR_line_MHz": 3.02}}}, "ground_state": {"method": "r²SCAN+rVV10", "program": "dft", "energy_above_hull_meV_per_atom": 106, "magnetic_order": "none"}, "notes_on_the_results": {"notes": ["By Löwdin's projections, N's p orbital along the axis of Vzz holds 1.60 electrons, and the two across it 1.24 each on average. These counts move charge from anions to cations, so they compare only between sites with like neighbours, and to about 0.03 electron. In our tests such counts followed large changes of a gradient, but not always those of about 10%.", "The remaining notes are on the crystal's structure and ground state.", "Its volume ends 6% smaller than in the measured structure from which it began. The calculation leaves out thermal and zero-point expansion."]}, "run_times": {"this_property": ["r²SCAN+rVV10 single point with electric field gradients (56 atoms, 96 k-points): 20 s on 16 vCPUs (AMD EPYC).", "r²SCAN+rVV10 single point (56 atoms, 96 k-points): 29 s on 16 vCPUs (AMD EPYC).", "Together these used 13 vCPU-minutes."]}}